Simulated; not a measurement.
{"formula": "Sr4CaPd2", "space_group": "Ima2", "property": "plasma frequency and Fermi velocity", "method": {"name": "r²SCAN", "program": "The DFT code and BoltzTraP2 26.3.1", "known_error": "In our tests on 28 metals, its plasma frequencies missed the measured ones by 13% in the median and were mostly too high, most of all in the magnets Fe and FeSn, at 1.7 and 2.6 times the measured."}, "notes": ["BoltzTraP2 interpolated the bands from 1268 irreducible k-points. The sums over the Fermi surface are at 300 K, without spin–orbit coupling. The plasma frequency is Drude's, unscreened. All electrons are taken to have one mean free path λ, which isn't calculated. Correlations that make electrons heavier are left out."], "values": {"plasma_frequency_eV": 1.97, "rms_fermi_velocity_1e5_m_per_s": 3.28, "resistivity_times_mean_free_path_1e-16_ohm_m2": 44.4, "lowest_plasma_frequency_eV": 1.63, "highest_plasma_frequency_eV": 2.34, "resistivity_times_mean_free_path_along_best_axis_1e-16_ohm_m2": 34.1, "resistivity_times_mean_free_path_along_worst_axis_1e-16_ohm_m2": 62.7}, "structure": {"cell": {"a": 8.405, "b": 17.934, "c": 7.13}, "sites": [["Sr", "4b", 0.25, 0.0071, 0.0045], ["Sr", "4b", 0.25, 0.1131, 0.5], ["Sr", "8c", 0.0074, 0.6909, 0.5476], ["Ca", "4b", 0.25, 0.597, 0.9938], ["Pd", "4a", 0, 0, 0.3074], ["Pd", "4b", 0.25, 0.2387, 0.7857]], "relaxed_in": "r²SCAN", "starting_structure": "a calculated one from the Alexandria database"}, "ground_state": {"method": "r²SCAN", "program": "dft", "energy_above_hull_meV_per_atom": 86, "magnetic_order": "none"}, "notes_on_the_results": {"notes": ["The plasma frequency is 2.34 eV along a, 1.86 along c and 1.63 along b, with a root mean square of 1.97. On their own k-mesh, these sums have 0.53 states per eV and atom at the Fermi level.", "The resistivity times λ is 34.1 × 10⁻¹⁶ Ω m² along a, 45.0 along c and 62.7 along b, with a harmonic mean of 44.4."]}, "run_times": {"this_property": ["r²SCAN single point with band energies, 10 runs (14 atoms, 96 k-points): from 25 s (bands at 32 k-points) to 2.7 min (bands at 634 k-points) on 16 vCPUs, summing to 16 min.", "BoltzTraP2, band interpolation and Boltzmann transport, 5 runs (14 atoms): from 2 s (8 bands, 32 irreducible k-points) to 11 s (9 bands, 1,268 irreducible k-points) on 4 vCPUs (AMD EPYC), summing to 22 s.", "Together these used 4.4 vCPU-hours."]}}